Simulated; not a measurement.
{"formula": "CsCaYF6", "space_group": "Imma", "property": "relaxed structure and formation energy", "method": {"name": "r²SCAN", "program": "dft", "known_error": "On oxides and halides in our tests, it missed measured formation enthalpies by 0.07 eV per atom and volumes by 1% on average. Its competing phases and elements may have used any of our builds. Put on one zero, their energies agreed within 0.13 meV per atom in nine of ten, but about one magnetic run in fifty ended in another state."}, "notes": ["A learned potential took the relaxation's first steps, and DFT finished it. No distortion of lower symmetry was looked for, except any that an order of spins or orbitals brings, so the crystal may be unstable against one.", "The hull is built from a list of measured and predicted phases of these elements, in the same method. Most of those were relaxed by a learned potential and then loosely by DFT, which in a few left the potential's cell as it was.", "In our tests the cohesive energies of 22 transition metals missed by 0.4 eV per atom on average, and a compound carries its elements' errors in proportion.", "A label such as F1 counts that element's sites, in the structure's order.", "The formation energy is relative to bcc Cs, fcc Ca, hcp Y (ferromagnetic in r²SCAN, unlike the real metal; the moments lower that metal by about 40 meV per Y atom) and F₂ molecules.", "Our list of phases has no other structure of this formula, so none was compared.", "The gap of a halide in r²SCAN is typically 25 to 35% too narrow, by our tests."], "structure": {"cell": {"a": 8.067, "b": 8.26, "c": 11.786}, "sites": [["Cs", "4e", 0, 0.25, 0.5671], ["Ca", "4c", 0.25, 0.25, 0.25], ["Y", "4a", 0, 0, 0], ["F", "4e", 0, 0.25, 0.323], ["F", "4e", 0, 0.25, 0.9377], ["F", "16j", 0.1966, 0.0592, 0.1171]], "relaxed_in": "r²SCAN", "before_relaxation": {"source": "a calculated one from the Alexandria database", "space_group": "Imma", "cell": {"a": 8.181, "b": 8.381, "c": 11.827}, "sites": [["Cs", "4e", 0, 0.25, 0.5754], ["Ca", "4c", 0.25, 0.25, 0.25], ["Y", "4a", 0, 0, 0], ["F", "4e", 0, 0.25, 0.3261], ["F", "4e", 0, 0.25, 0.9388], ["F", "16j", 0.1945, 0.0564, 0.1194]]}}, "values": {"formation_energy_eV_per_atom": -3.993, "energy_above_hull_meV_per_atom": 92, "cohesive_energy_eV_per_atom": 5.34, "band_gap_eV": 6.78, "gap_is_direct": true, "least_direct_gap_eV": 6.78, "density_g_per_cm3": 3.18, "volume_Å3_per_atom": 21.81, "magnetic_order": "none", "dimensions_of_bonding": 3, "is_polar": false, "nearest_neighbours_Å": {"Y–F": 2.16, "Ca–F": 2.19, "Cs–F": 2.88}, "neighbours": {"Cs": "9 F (1 at 2.88, 4 at 3.59 and 4 at 3.63 Å) [2 more F at 4.03 Å]", "Ca": "6 F (2 at 2.19 and 4 at 2.26 Å) [CaF₆ octahedron, angles 84 to 96°]", "Y": "6 F (4 at 2.16 and 2 at 2.19 Å) [YF₆ octahedron, angles 85 to 95°]", "F1": "2 Ca at 2.19 Å (134° apart) and 1 Cs at 2.88 Å", "F2": "2 Y at 2.19 Å (141° apart)", "F3": "1 Y at 2.16 Å, 1 Ca at 2.26 Å and 2 Cs at 3.59 and 3.63 Å"}, "lowest_mixture_of_other_formulas": [{"formula": "CsY3F10", "space_group": "P6_3mc", "share_of_atoms": 0.518, "formation_energy_eV_per_atom": -4.297, "structure_is_by_analogy": true}, {"formula": "CsCaF3", "space_group": "Pm-3m", "share_of_atoms": 0.37, "formation_energy_eV_per_atom": -3.74, "structure_is_from": "the Materials Project"}, {"formula": "CaF2", "space_group": "Fm-3m", "share_of_atoms": 0.111, "formation_energy_eV_per_atom": -4.245, "structure_is_from": "the Materials Project"}], "energy_above_that_mixture_meV_per_atom": 92}, "notes_on_the_results": {"notes": ["Through its 6 F, Ca shares corners with 2 Ca (Ca–F–Ca 134°) and 4 Y. Through its 6 F, Y shares corners with 4 Ca and 2 Y (Y–F–Y 141°). That count leaves out Cs.", "No moments survive from a start with parallel spins.", "The band gap is direct, at Γ."]}, "run_times": {"relaxation_and_ground_state": ["The learned potential PET-MAD, first guess at the structure, which DFT may not use (18 atoms): 17 s on 4 vCPUs (AMD EPYC).", "r²SCAN single point, 2 runs (18 atoms): 21 s (3×3×3 k-mesh, spin-polarised) and 21 s (5×5×5 k-mesh) on 4 vCPUs (Intel Xeon).", "r²SCAN relaxation (18 atoms, 3×3×3 k-mesh, 5 steps): 30 s on 4 vCPUs (Intel Xeon).", "r²SCAN single point with band energies (18 atoms, 3×3×3 k-mesh, bands at 55 k-points): 14 s on 16 vCPUs (Intel Xeon).", "r²SCAN single point with band energies (18 atoms, 3×3×3 k-mesh, bands at 4 k-points): 17 s on 4 vCPUs (Intel Xeon).", "Together these used 11 vCPU-minutes."]}}